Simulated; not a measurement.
{"formula": "Na2WCl6", "space_group": "P2_1/c", "property": "orbital make-up of the electronic states", "method": {"name": "r²SCAN+U+rVV10 (U = 3 eV on W), with Löwdin's projections of the states", "program": "our DFT code", "known_error": "In our tests on eleven compounds of Cr to Ni, VASP's U, which acts on other orbitals than our DFT code's, gave the d states 1 to 9 points more of the valence edge, in one made the lowest empty state another band's, and moved the d states' centre up by up to 0.4 eV and the anion's p down by up to 0.6 in the five where those were compared, while another choice of orbitals often changes a share by 10 to 60% of itself."}, "notes": ["Our DFT code projects the states on free atoms' orbitals, made orthogonal by Löwdin's method, and our own script averages over energy, so counts and shares are approximate.", "A shell's centre is the mean energy of the middle 80% of its filled states, over all its element's atoms, and its marks are the means around their 10% and 90% points. Its count includes its share of the bonds, so a formally empty shell has one too.", "Energies are from the valence-band top, and states are counted down to −17 eV. A shell may have gaps between its marks, so its centre is a mean and needn't be a level. Weight in a distant band can pull a mark far out, and the centre too.", "The U lowers the filled states of the shell that it acts on and raises the empty ones, so these figures depend on its size.", "The shares of the highest filled and the lowest empty state are means over any states that are degenerate with them. Those within 0.3 eV can differ, since a flatter band nearby can outweigh that state.", "The rest of the states lies in shells that aren't named, such as most elements' outer s, or in no orbital, as between the atoms. Most metals' empty p shells aren't projected on, so their neighbours' counts and shares take in part of that weight.", "These states are calculated without spin–orbit coupling, which would split W 5d.", "The remaining notes are on the crystal's structure and ground state.", "The magnetic orders were compared without spin–orbit coupling, which is strong on W, and can change which is lowest.", "r²SCAN+U+rVV10 can choose the wrong magnetic order, or give one to a crystal that really has none."], "caution": "The crystal's structure or ground state is in some doubt; see the notes after the results.", "structure": {"cell": {"a": 6.541, "b": 6.872, "c": 10.983, "beta": 121.02}, "sites": [["Na", "4e", 0.3221, 0.1047, 0.7768], ["W", "2a", 0, 0, 0], ["Cl", "4e", 0.0938, 0.0341, 0.239], ["Cl", "4e", 0.2239, 0.7059, 0.0614], ["Cl", "4e", 0.3585, 0.1859, 0.0598]], "relaxed_in": "r²SCAN+U+rVV10 (U = 3 eV on W)", "starting_structure": "a calculated one from the Alexandria database"}, "values": {"filled_shells": {"W 5d": {"electrons_per_atom": 4.2, "centre_eV": null, "lower_mark_eV": null, "upper_mark_eV": -0.1}, "Cl 3p": {"electrons_per_atom": 5.5, "centre_eV": -2.47, "lower_mark_eV": -4.3, "upper_mark_eV": -1.2}}, "shares_within_0.3_eV_of_the_valence_band_top_percent": {"Cl 3p": 52, "W 5d": 46, "the rest": 3}, "shares_within_0.3_eV_of_the_conduction_band_bottom_percent": {"W 5d": 72, "Cl 3p": 25, "the rest": 3}, "shares_of_the_highest_filled_state_percent": {"Cl 3p": 54, "W 5d": 44, "the rest": 2}, "shares_of_the_lowest_empty_state_percent": {"W 5d": 73, "Cl 3p": 23, "the rest": 3}}, "ground_state": {"method": "r²SCAN+U+rVV10", "program": "our DFT code", "energy_above_hull_meV_per_atom": 0, "magnetic_order": "antiferromagnetic"}, "notes_on_the_results": {"notes": ["Part of W 5d lies far down, among the s bands, which pull its lower mark down to −8.5 eV, and can pull its centre too, which comes out at −3.35 eV, so neither is given as a value.", "The remaining notes are on the crystal's structure and ground state.", "The electrons with a U may settle in several states, and this is the lowest that a search found in this cell.", "The gap in r²SCAN+U+rVV10 may be too narrow, but a U on Mo or W can also open a gap in a crystal that is really a metal."]}, "run_times": {"this_property": ["Our DFT code, r²SCAN+U+rVV10 single point with density of states (36 atoms, 3×3×3 k-mesh, 6×6×6 k-mesh for the density of states, spin-polarised): 2.6 min on 16 vCPUs (AMD EPYC)."]}}